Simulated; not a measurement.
{"fragment": "Al(CH3)2", "formula": "AlC2H6", "covered_by": "Cl*, 12 in the cell, or 8.6 a nm²", "face": "Al₃Ta(110)", "about": "Part of a network of reactions for the thermal atomic layer deposition of Al3Ta on itself. The slab was cut from the crystal at rev-vdW-DF2's lattice (a = 3.846, c = 8.550 Å), and is 8.1 Å thick, with its lowest 57% of atoms held and Al outermost. In rev-vdW-DF2 it had the lowest surface energy of 23 endings of 9 low-index faces that aren't polar, each in its smallest cell, at chemical potentials midway between those of the film's equilibria with its two neighbouring solids. In rev-vdW-DF2's tests of this slab with Cl, CO and an adatom, a finer k-mesh than the energies' moved an energy of adsorption by up to 0.01 eV (0.7%), a wider cell (where the site was the same) by 0.01 eV (0.6%), and more held layers by 0.04 eV (2.3%), where the percentages are of those energies' mean size.", "method": "Plane-wave PAW DFT in our DFT code. rev-vdW-DF2 made the structures and vibrations, from starts that learned potentials proposed, and r²SCAN+rVV10, optB88-vdW and RPBE are single points on those structures. optB88-vdW is close kin to rev-vdW-DF2, so their agreement shows little. RPBE has no dispersion, so it binds large fragments too weakly, to the slab and to each other. A star marks what is adsorbed. Energies are electronic, with no zero-point energy unless they say so. PET-MAD ran with D3 dispersion. The slab is Al66Ta18, with its lowest 48 atoms held, in a cell of 1.40 nm² by 27.5 Å, with a dipole correction. Its k-mesh is 2×2 shifted for structures and 3×3 for energies, which are extrapolated from a Gaussian smearing of 0.2 eV. Each energy had a search for lower electronic states. rev-vdW-DF2's also tested for a magnet, and the other methods have spin only where it found one. In a bond or a structure the slab's atoms are marked (s) and the layer's (l), and z is from the slab's highest atom under the layer alone. Atoms count as bonded within 1.22 times the sum of their covalent radii plus 0.1 Å, and hollows of different stacking aren't told apart. Wavenumbers are with the slab held still, so by the reduced mass the stretch of a bond to one of its atoms is too low, by up to about half where that atom is much the lighter. The layer is held still too, so the stretch of a heavy atom's bond to one of its light atoms can be several times too low. The layer's copies are spectators, and whatever the equation names is added to them. Every structure has that same count, which stay whole on the slab but are arranged anew, and its energy is taken against the layer alone, as its own search arranged it, which needn't be the lowest way. What is added can squeeze the spectators into the rest of a small cell, which can cost more than on a wide face at this coverage. Only a metal atom that is added, bare or in a complex, may bond to spectators, and not if one of its ligands is their like. Any other bond to one counts as another species, and so as another step. Whether such a layer would form, or last at a process's temperature, isn't tested here.", "the_layer_alone_in_rev-vdW-DF2": {"copies_by_their_bonds": {"Cl to 2 Al": 7, "Cl to 2 Al and 1 Ta": 3, "Cl to 1 Al": 2}, "it_rebuilds_the_face": "It moves atoms of the slab by up to about 1.6 Å."}, "known_errors": ["Against 9 binding energies of H, O and small molecules on Ru, Rh and Ir, derived from measurements, the mean absolute error was 0.33 eV (29% of the mean size) in rev-vdW-DF2, 0.49 (43%) in r²SCAN+rVV10, 0.33 (29%) in optB88-vdW and 0.29 (25%) in RPBE. In rev-vdW-DF2, all of them were too strong. RPBE's error is mostly that of NH₃ and two alkanes, which it binds too weakly or not at all. In rev-vdW-DF2, 7 differences between them of over 0.2 eV (0.61 on average) were 25% off, and 100% had the right sign. So rev-vdW-DF2 missed our pass mark (0.2 eV and 25%, with differences under 50% off and 85% right in sign). Trends between faces are barely tested. No measured case had a halogen, a precursor or a large ligand, or was on Mo or a compound.", "In all 26 whole reactions that were checked against tabulated enthalpies (of metal halides, carbonyls and RuO₄), all four methods put the way from the gaseous precursor to the film too far uphill, by a mean 1.6 to 1.9 eV a molecule (47% to 57% of the mean size). Their spread doesn't show this error, and how it's shared among the steps is unknown.", "That check is of clean faces. Among spectators only two values were checked, water's binding among O on Ru and CO's barrier to burning among O on Rh (with 0.44 of a layer, against the measured 0.5), and the mean absolute error was 0.18 eV (20% of the mean size) in rev-vdW-DF2, 0.33 (37%) in r²SCAN+rVV10, 0.18 (21%) in optB88-vdW and 0.27 (30%) in RPBE. These are too few for a pass.", "A lower arrangement may exist. A fragment that is no step's reactant has seldom had such a start.", "Of 161 random states and tops on covered faces, a search twice as long from another seed found one lower by over 0.1 eV for 29 (18%), by 1.12 eV at most, and only a higher one for 25. It found one for 1 of the 2 that had none.", "In 14 random cases with no spin in the narrower cells, VASP's r²SCAN+rVV10 gave the saddles' heights over their two ends within 0.008 eV of this program's on average (1.0% of their mean size), and 0.04 eV at worst."], "search": "The learned potential PET-MAD relaxed 124 starts, and then 144 changes to the lowest. Some were set aside, as one of the slab's atoms left its site (10 starts); a spectator rose out of contact with the slab (8 starts); it broke up (3 starts). Another learned potential relaxed the lowest again. DFT relaxed 5 of the proposed structures.", "reaction": "Al(solid) + 2 CH4(g) → Al(CH3)2* + H2(g)", "its_energy_eV": {"covered": {"rev-vdW-DF2": 0.17, "r²SCAN+rVV10": 0.21, "optB88-vdW": -0.09, "RPBE": 0.67, "range": "0.76 eV, 267% of their mean size (0.30 eV without RPBE)", "signs": "differ"}, "clean": {"rev-vdW-DF2": 0.68, "r²SCAN+rVV10": 0.72, "optB88-vdW": 0.55, "RPBE": 1.28}}, "rise_from_the_clean_face_eV": {"rev-vdW-DF2": -0.5, "r²SCAN+rVV10": -0.51, "optB88-vdW": -0.64, "RPBE": -0.61, "range": "0.14 eV, 25% of their mean size (0.14 eV without RPBE)", "signs": "agree"}, "in_rev-vdW-DF2": {"bonded": "it lies clear of the slab; Al to a spectator's Cl (×2)", "bonded_on_the_clean_face": "Al to 4 Al and 1 Ta", "bonds_to_the_slab_Å": "none, and the nearest contact is 3.92 Å", "own_bonds_Å": {"Al1–C2": 1.95, "C2–H3": 1.1, "C2–H4": 1.1, "C2–H5": 1.1, "Al1–C6": 1.95, "C6–H7": 1.1, "C6–H8": 1.1, "C6–H9": 1.1}, "bader_charge_e": 0.85, "bader_charges_e": {"Al1": 2.29, "C2": -0.72, "H3": 0.0, "H4": -0.0, "H5": -0.0, "C6": -0.73, "H7": 0.01, "H8": 0.0, "H9": -0.0}, "work_function_eV": {"the_layer_alone": 5.16, "with_it": 4.86}, "wavenumbers_cm-1": "50 67 87 97 115 133 142 228 240 566 595 614 678 704 713 1187 1189 1395 1395 1401 1406 2932 2935 2998 3001 3016 3033", "to_the_nearest_spectators_Å": ["Al1–Cl(l) 2.33", "Al1–Cl(l) 2.33", "H7–Cl(l) 2.86"], "structure_Å": "Al1 0.00 0.00 2.95; C2 0.04 1.55 4.13; H3 0.08 2.50 3.57; H4 -0.86 1.59 4.77; H5 0.91 1.52 4.80; C6 -0.01 -1.87 3.49; H7 -0.07 -2.56 2.64; H8 -0.87 -2.09 4.14; H9 0.91 -2.12 4.05; Cl(l) 1.73 0.33 1.43; Cl(l) -1.76 0.39 1.47; Cl(l) -0.12 -3.10 -0.18"}, "notes": ["Al(CH3)2* is bound differently on the clean face (Al to 4 Al and 1 Ta), so the two faces' values are of unlike states."], "notes_on_the_results": {"doubts": ["Al(CH3)2*, with the layer, moves an atom of the slab by about 1.56 Å, so it doesn't simply lie on the face as that was cut."]}, "run_times": ["a search for a fragment's layers with the learned potential PET-MAD (108 atoms): 2,797 s on 16 vCPUs (AMD EPYC).", "anneals by molecular dynamics, and relaxations with a learned potential, and not DFT (96 atoms): 98 s on one shared H100.", "relaxations with a learned potential, and not DFT, 2 runs (96 to 105 atoms): 1 to 2 s each on one shared H100.", "rev-vdW-DF2 relaxation of a slab in our DFT code, 9 runs (96 to 105 atoms): 114 to 388 s each on 16 vCPUs (AMD EPYC, Intel Xeon).", "rev-vdW-DF2 single point on a slab in our DFT code, with a search for lower electronic states, 4 runs (96 to 105 atoms): 56 to 440 s each on 16 vCPUs (AMD EPYC, Intel Xeon).", "a search for a fragment's poses with the learned potential PET-MAD (93 atoms): 493 s on 16 vCPUs (Intel Xeon).", "a search for a fragment's poses among spectators with the learned potential PET-MAD (105 atoms): 1,000 s on 16 vCPUs (AMD EPYC).", "r²SCAN+rVV10 single point on a slab in our DFT code, with a search for lower electronic states, 2 runs (96 to 105 atoms): 174 to 200 s each on 16 vCPUs (AMD EPYC).", "optB88-vdW single point on a slab in our DFT code, with a search for lower electronic states, 2 runs (96 to 105 atoms): 64 to 95 s each on 16 vCPUs (AMD EPYC, Intel Xeon).", "RPBE single point on a slab in our DFT code, with a search for lower electronic states, 2 runs (96 to 105 atoms): 59 to 547 s each on 16 vCPUs (AMD EPYC, Intel Xeon).", "rev-vdW-DF2 force constants of an adsorbate by finite differences in our DFT code, 2 runs (105 atoms): 579 to 757 s each on 16 vCPUs (AMD EPYC, Intel Xeon)."]}